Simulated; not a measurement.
{"formula": "CaB5O8(OH)·H2O", "space_group": "P2_1/c", "property": "point defect", "of": {"defect": "C on O's site", "site": ["O", "4e", 0.3902, 0.6721, 0.282]}, "method": {"name": "r²SCAN+rVV10 supercell at one k-point, searched from several starting structures in PBEsol, corrected for its size, and set against HSE06's band edges", "program": "VASP 6.6.1, with our DFT code for the band edges and the permittivity, and pydefect 0.10.1 for the correction", "known_error": "Twenty-four acceptors' levels were 0.26 eV from measured ones on average, and mostly too deep; formation energies were 0.5 eV off for Schottky and Frenkel pairs, nearly all in halides, and a like calculation of neutral oxygen vacancies was 0.8 eV off."}, "notes": ["Only the nearest neighbours are listed, so longer bonds may be left out.", "The remaining notes are on the crystal's structure and ground state.", "The gap in r²SCAN+rVV10 is typically 20 to 30% too narrow, by our tests."], "caution": "Some of these results are doubtful; see the notes after them.", "structure": {"cell": {"a": 6.511, "b": 19.355, "c": 6.513, "beta": 119.4}, "sites": [["Ca", "4e", 0.1813, 0.1933, 0.0414], ["H", "4e", 0.1213, 0.0391, -0.0542], ["H", "4e", 0.1764, 0.5426, 0.093], ["H", "4e", 0.374, 0.0519, 0.1571], ["B", "4e", 0.0872, 0.155, 0.551], ["B", "4e", 0.2222, 0.6841, 0.3487], ["B", "4e", 0.3229, 0.6716, 0.0417], ["B", "4e", 0.3239, 0.0491, 0.6478], ["B", "4e", 0.4866, 0.6599, 0.7685], ["O", "4e", 0.0099, 0.1912, 0.3204], ["O", "4e", 0.0921, 0.6659, 0.8764], ["O", "4e", 0.1082, 0.0813, 0.5249], ["O", "4e", 0.2149, 0.0718, 0.0677], ["O", "4e", 0.2724, 0.6905, 0.5745], ["O", "4e", 0.3, 0.1884, 0.7257], ["O", "4e", 0.3337, 0.5217, 0.1632], ["O", "4e", 0.3902, 0.6721, 0.282], ["O", "4e", 0.4733, 0.5855, 0.7393], ["O", "4e", 0.5023, 0.6781, 0.9968]], "relaxed_in": "r²SCAN+rVV10", "starting_structure": "a measured one from the Crystallography Open Database"}, "values": {"stable_charges": null, "transition_levels": null, "formation_energy_with_fermi_level_at_valence_band_top_eV": null, "formation_energy_with_fermi_level_in_mid_gap_eV": null}, "ground_state": {"method": "r²SCAN+rVV10", "program": "our DFT code", "energy_above_hull_meV_per_atom": 8, "magnetic_order": "none"}, "notes_on_the_results": {"notes": ["Charges from +2 to −2 were calculated, in a supercell of 228 atoms whose images lie 11.2 Å apart. There, at one mean-value k-point, away from Γ, VASP relaxed 19 defect structures with PBEsol, and then, with r²SCAN+rVV10, the best at each charge that the defect held. A relaxation stops, often at its first step in the second functional, once it is predicted to gain under 4 meV more in the first or 8 meV in the second, and that gain is counted. One that runs out of steps may have up to 50 meV left. The size correction (after Kumagai and Oba) uses a static permittivity of 6.0 to 8.0 by axis. Of two sites it is on the one that is lowest at a charge of −2, by 1.06 eV in PBEsol. Its other charges were started only there, and on another site its levels may differ. Of the ten sites that O has, only three were calculated.", "The band edges are HSE06's, by our DFT code, 7.3 eV apart. Aligned by the mean electrostatic potential, HSE06's valence-band top lies 0.82 eV below r²SCAN+rVV10's, and its conduction-band bottom 0.46 eV above r²SCAN+rVV10's, whose gap is 6.04 eV with the supercell's settings. Unless it is said below, a deep level stays put while those edges move, so its depth changes by that edge's shift.", "The defect's levels aren't settled, since at a charge of +2 a run didn't finish or didn't settle.", "The study goes on without counting those runs of the defect, so none of the numbers below is settled. As the Fermi level rises through the gap, the defect's charge goes from +2 to +1, then 0, then −1, then −2. (+2/+1) lies 1.63 eV above the valence-band top and 5.70 eV below the conduction-band bottom. (+1/0) lies 3.60 eV above the valence-band top and 3.72 eV below the conduction-band bottom. (0/−1) lies 3.81 eV above the valence-band top and 3.52 eV below the conduction-band bottom. (−1/−2) lies 4.30 eV above the valence-band top and 3.03 eV below the conduction-band bottom.", "At a charge of −2, it has 1 H at 1.08 Å and 2 B at 1.49 Å, where O had 2 B at 1.39 Å, and lies 0.8 Å off the site, and 2 H atoms have moved 1.1 to 1.3 Å off their sites. At a charge of −1, with one unpaired electron and 70% of the atoms' spin on one C, it has 1 H at 1.09 Å and 2 B at 1.53 Å, where O had 2 B at 1.39 Å, and lies 0.8 Å off the site, and 2 H atoms have moved 1.8 to 2.1 Å off their sites. At a charge of 0, it has 2 B at 1.48 Å and 1 O at 1.49 Å, where O had 2 B at 1.39 Å, and lies 0.5 Å off the site, and one H atom has moved 2.2 Å towards the defect's site. At a charge of +1, with one unpaired electron and 56% of the atoms' spin on one C, it has 1 O at 1.37 Å and 2 B at 1.53 Å, where O had 2 B at 1.39 Å, and lies 0.6 Å off the site, and 2 H atoms have moved 2.1 to 2.6 Å off their sites. At a charge of +2, it has 1 O at 1.26 Å and 2 B at 1.58 Å, where O had 2 B at 1.39 Å, and lies 0.5 Å off the site, and 2 H atoms have moved 2.6 Å off their sites.", "Formation energy, not settled: 6.82 eV with the Fermi level in mid-gap (1.59 eV at the valence-band top and 0.27 eV at the conduction-band bottom), under the conditions of growth that favour the defect most, with chemical potentials, counted from the elements at 0 K, of −0.67 eV for C and −1.85 eV for O, in equilibrium with H₂ gas at 1000 K and 1 bar, solid CaB₄O₇ from the Materials Project, solid CaB₃O₄(OH)₃ from the Materials Project, solid Ca₂B₁₀O₁₆[B(OH)₃](OH)₂·H₂O and solid CaCO₃ from the Materials Project. These energies put the crystal 8 meV per atom above its competing phases of other formulas, which is within the functional's error, so it is taken as level with them, which narrows the chemical potentials' range or fixes them.", "At a charge of +1 the defect can capture an electron from the conduction-band bottom, which frees 3.72 eV. Its luminescence isn't settled, since its levels aren't, so these numbers are only for information. The atoms then rearrange, by 6.5 amu^½ Å in mass-weighted distance, and give 1.43 eV to phonons, so the emission peaks at 2.30 eV. Of that relaxation, 0.34 eV is the correction for the cell's size, mostly for the ions' polarisation beyond it. The motion and its forces are only those within the cell. An atom moves by 1.5 Å or more, so that distance is too long if a like site lies nearer. By the forces that set off that motion, the phonons' mean energy is 127 meV, and so the Huang–Rhys factor is 11. That makes the band 1.00 eV wide at half its height in the cold, and 1.01 eV at 300 K. The two states' parabolas cross 0.92 eV up, which is the classical barrier to capture without light. Any error in HSE06's gap passes into these energies.", "At a charge of +2 and −2 at least one starting structure didn't settle, or rearranged the whole cell, and is left out. It didn't settle on every site, so a lower one may have been missed."]}, "run_times": {"this_property": ["Our DFT code, r²SCAN single point, 2 runs (76 atoms): 13 s (12 k-points) and 36 s (72 k-points) on 16 vCPUs (AMD EPYC).", "Our DFT code, r²SCAN single point with band energies, 4 runs (76 atoms): from 15 s (12 k-points, bands at 10 k-points) to 41 s (12 k-points, bands at 54 k-points) on 16 vCPUs (AMD EPYC), summing to 97 s.", "Our DFT code, HSE06 single point with band energies (76 atoms, 9 k-points, bands at 1 k-point): 2.4 min on 32 vCPUs (AMD EPYC).", "Our DFT code, r²SCAN DFPT Γ-point phonons, permittivity and Born charges with their ground state (76 atoms, 12 k-points, further k-points of its own for the field's response): 4.3 min on 16 vCPUs (AMD EPYC).", "pydefect, finite-size charge corrections, 22 runs: 2 to 6 s each on 4 vCPUs, summing to 81 s.", "Its runs, timed or not, include those on the perfect crystal, and any on an element, but not those behind its hull of competing phases."]}}